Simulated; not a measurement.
{"material": "amorphous Sb₃₃Ge₂₆As₁₁Te₃₀", "family": "selector and phase-change alloys", "design": {"base": "Sb", "second": "Te", "second_percent": 30, "third": "As", "third_percent": 11, "fourth": "Ge", "fourth_percent": 26}, "nominal_atomic_percent": {"As": 11.0, "Ge": 26.0, "Sb": 33.0, "Te": 30.0}, "method": "A learned potential (a NEP) cooled 6 melts of about 100 atoms (starting temperature 1200 K) at 0.7 K/ps, under 0.3 GPa, and another, PET-MAD, annealed them. r²SCAN+rVV10 then relaxed each glass's atoms and volume at 0 K. The melts were cooled under a load, which was chosen to bring six trial glasses near their measured densities. So fast a quench leaves more disorder than a real glass has, and the composition may really crystallise or unmix. The cells were relaxed in r²SCAN+rVV10 at one k-point, without spin, first by VASP and then more tightly by our DFT code, which moved a cell's atoms by up to 0.41 Å. The density, the neighbours, the spectrum and HSE06's levels are our DFT code's, of the cells as it left them. The moduli, the formation energy and any dielectric constant are VASP's, of the cells as VASP had left them. A cell counts as relaxed if no force is over 0.15 eV/Å. A learned potential proposes how the ions follow a strain or a field, and directions in which it slides are pinned. That can leave one cell's modulus a fifth too high. The moduli are Voigt's averages, an upper bound. Neighbours are counted within 0.4 Å of the sum of their covalent radii but not across four-membered rings, and their means are over the atoms. The mean bond length averages each kind of bond's median. The formation energy is from the elements' crystals and molecules, whose runs had their own cutoff and k-meshes, with no correction. The electrons' responses are plain r²SCAN's. The spectrum is our DFT code's, of independent electrons on a 2×2×2 mesh, with the empty bands raised by HSE06's shift. Tauc's line is fitted where α is 100,000 to 400,000 per cm. The index is at 1550 nm, from that spectrum alone. The index leaves out the defects' absorption, below the Tauc gap or under 0.25 eV in r²SCAN. A nearly gapless cell's index can be a fifth from the others'. The gap between a cell's HSE06 levels is left out where its gap at Γ in r²SCAN+rVV10 is under 0.25 eV, as such a cell may have a lower state with spin. In plain r²SCAN the mean gap of the cells whose HSE06 gaps are given is 0.43 eV at Γ, but 0.11 eV on the spectrum's mesh, so a gap at Γ can overstate a cell's band gap.", "check_against_measurements": {"summary": "Against measurements on chalcogenide films and glasses, this method's mean error, and its root-mean-square error in a change, were: density 3% low and 4% (32 cases, and 1 with no value); Young's modulus 14% low and 20% (32 cases); index 7% high and 11% (18 cases); dielectric constant κ 4% high and 24% (8 cases, and 2 with no value); Tauc gap 22% low and 29% (27 cases). Over amorphous materials of all sorts, they were 1% high and 2% for 50 bond lengths, and 1% high and 13% for 53 coordination numbers. Between like materials the Tauc gap did no better than predicting no change. There were too few cases to judge dielectric constant κ. No formation energy or thermal conductivity was compared. The check didn't have our DFT code's relaxation, spectra and levels, so the errors with those are untested.", "properties": {"density": {"bar": "met", "least_change_taken_as_resolved": "10%"}, "Young's modulus": {"bar": "missed, with an error in a change of 20%, against a bar of 13% and 44% for predicting no change", "least_change_taken_as_resolved": "22%"}, "refractive index": {"bar": "missed, with an error in a change of 11%, against a bar of 3.5% and 22% for predicting no change", "least_change_taken_as_resolved": "13%"}, "mean bond length": {"bar": "missed, with an error in a change of 2.7% among films, against a bar of 2% and 22% for predicting no change", "least_change_taken_as_resolved": "4%"}, "mean coordination number": {"bar": "missed, with an error in a change of 13% (15% among films), against a bar of 10% and 69% for predicting no change", "least_change_taken_as_resolved": "17%"}}, "failed": {"Tauc gap, between like materials": "an error in a change of 29%, against a bar of 9% and 24% for predicting no change"}}, "density_g_per_cm3": {"mean": 5.75, "standard_error": 0.039, "cells": 6}, "youngs_modulus_gpa": null, "refractive_index": {"mean": 5.262, "standard_error": 0.1, "cells": 6}, "tauc_gap_ev": {"mean": 0.321, "standard_error": 0.061, "cells": 6}, "mean_coordination": {"mean": 3.077, "standard_error": 0.02, "cells": 6}, "mean_bond_length_angstrom": {"mean": 2.719, "standard_error": 0.008, "cells": 6}, "formation_energy_ev_per_atom": {"mean": 0.08, "standard_error": 0.001, "cells": 6}, "reuss_lower_bound_on_youngs_modulus_gpa": null, "neighbours": {"As": {"As": {"number": 0.273, "median_distance_angstrom": 2.442}, "Ge": {"number": 1.53, "median_distance_angstrom": 2.475}, "Sb": {"number": 1.348, "median_distance_angstrom": 2.694}, "Te": {"number": 0.076, "median_distance_angstrom": 2.703}}, "Ge": {"As": {"number": 0.647, "median_distance_angstrom": 2.475}, "Ge": {"number": 0.705, "median_distance_angstrom": 2.484}, "Sb": {"number": 1.026, "median_distance_angstrom": 2.7}, "Te": {"number": 1.378, "median_distance_angstrom": 2.685}}, "Sb": {"As": {"number": 0.449, "median_distance_angstrom": 2.694}, "Ge": {"number": 0.808, "median_distance_angstrom": 2.7}, "Sb": {"number": 1.051, "median_distance_angstrom": 2.922}, "Te": {"number": 0.929, "median_distance_angstrom": 2.889}}, "Te": {"As": {"number": 0.028, "median_distance_angstrom": 2.703}, "Ge": {"number": 1.194, "median_distance_angstrom": 2.685}, "Sb": {"number": 1.022, "median_distance_angstrom": 2.889}}}, "spectrum": {"note": "Near and below the gap it includes the defect states that so fast a quench leaves. There one cell's transition can dominate, and so coarse a mesh can exaggerate it. Points that those lowest transitions dominate are left out.", "photon_energy_ev": [0.8, 1.3, 1.8, 2.3, 2.8, 3.3], "epsilon_2": [12.524, 17.174, 19.908, 21.534, 20.557, 18.556]}, "each_cells_hse06_gap_between_levels_at_gamma_ev": [null, 0.526, 0.573, 0.475, 0.88, 0.473], "hse06_shift_of_the_spectrum_ev": 0.214, "each_cells_refractive_index": [5.531, 5.377, 5.073, 5.47, 4.917, 5.252], "notes_on_the_results": {"why_null": "Values of youngs_modulus_gpa and reuss_lower_bound_on_youngs_modulus_gpa that aren't known to be sound are left out.", "remarks": ["Cell 1 gave no response to a field. As VASP had left it, its gap in r²SCAN is under 0.25 eV, which is too narrow for a finite field.", "Cell 2 gave no response to a field. As VASP had left it, its gap in r²SCAN is under 0.25 eV, which is too narrow for a finite field.", "Cell 3 gave no response to a field. As VASP had left it, its gap in r²SCAN is under 0.25 eV, which is too narrow for a finite field.", "Cell 4 gave no response to a field. As VASP had left it, its gap in r²SCAN is under 0.25 eV, which is too narrow for a finite field.", "HSE06's highest filled and lowest empty levels at Γ may be a defect's.", "HSE06's shift is how much further apart it puts the six levels on each side of the gap, on average, than r²SCAN does.", "Tauc's line is fitted to the cells' mean r²SCAN spectrum of independent electrons, raised by HSE06's shift, where α is 100,000 to 400,000 cm⁻¹.", "The cells that have a spectrum have a mean density of 5.750 g/cm³.", "These cells' mean spectrum absorbs at the index's wavelength (α is about 100,000 cm⁻¹), so that figure is the real part."]}, "run_times": ["melt and quench on a learned NEP in LAMMPS, and an anneal on PET-MAD-S 1.6, 6 runs (100 atoms): 1,056 to 1,360 s each on 4 vCPUs (AMD EPYC).", "r²SCAN+rVV10 relaxation in our DFT code, 6 runs (100 atoms): 76 to 482 s each on 8 vCPUs (AMD EPYC, Intel Xeon).", "r²SCAN optical spectrum and HSE06 levels in our DFT code, 6 runs (100 atoms): 106 to 313 s each on 16 vCPUs (AMD EPYC, Intel Xeon)."]}